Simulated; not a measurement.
{"formula": "Ca2MgPt4Sb3", "space_group": "P-4m2", "property": "orbital make-up of the electronic states", "method": {"name": "r²SCAN, with Löwdin's projections of the states", "program": "our DFT code", "known_error": "In our tests on 61 crystals, our DFT code and VASP agreed within 0.05 eV on a centre and 1 point on a share nine times in ten, but another choice of orbitals often changes a share by 10 to 60% of itself, and typically moves a centre by 0.1 eV, or by 0.3 for an early metal's d and 0.7 for a metal's p."}, "notes": ["Our DFT code projects the states on free atoms' orbitals, made orthogonal by Löwdin's method, and our own script averages over energy, so counts and shares are approximate.", "A shell's centre is the mean energy of the middle 80% of its filled states, over all its element's atoms, and its marks are the means around their 10% and 90% points. Its count includes its share of the bonds, so a formally empty shell has one too.", "Energies are from the Fermi level, and states are counted down to −12 eV, or −17 for Sb 5s and Sb 5p. A shell may have gaps between its marks, so its centre is a mean and needn't be a level. Weight in a distant band can pull a mark far out, and the centre too.", "Densities of states are of both spins, and are converged to about 5%, except beside narrow peaks and in dips. Those at the Fermi level are averaged over about 0.1 eV, so beside a steep edge they take in its tail.", "The rest of the states lies in shells that aren't named, such as most elements' outer s, or in no orbital, as between the atoms. Most metals' empty p shells aren't projected on, so their neighbours' counts and shares take in part of that weight.", "The empty d shell of Ca is projected on for the shares, and not for the counts.", "The d shell of Ca is wide enough to take in part of the neighbours' states, so its weight at the Fermi level can be too high.", "These states are calculated without spin–orbit coupling, which would split Pt 5d and Sb 5p."], "structure": {"cell": {"a": 4.481, "c": 10.878}, "sites": [["Ca", "2g", 0, 0.5, 0.2615], ["Mg", "1a", 0, 0, 0], ["Pt", "1c", 0.5, 0.5, 0.5], ["Pt", "1d", 0, 0, 0.5], ["Pt", "2g", 0, 0.5, 0.8679], ["Sb", "1b", 0.5, 0.5, 0], ["Sb", "2g", 0, 0.5, 0.632]], "relaxed_in": "r²SCAN", "starting_structure": "a calculated one from the Alexandria database"}, "values": {"filled_shells": {"Pt 5d": {"electrons_per_atom": 9.3, "centre_eV": -3.6, "lower_mark_eV": -5.3, "upper_mark_eV": -1.8}, "Sb 5s": {"electrons_per_atom": 1.7, "centre_eV": -10.35, "lower_mark_eV": -11.5, "upper_mark_eV": -3.9}, "Sb 5p": {"electrons_per_atom": 3.8, "centre_eV": -4.09, "lower_mark_eV": -6.4, "upper_mark_eV": -0.7}}, "states_at_the_fermi_level_per_eV_per_atom": 0.41, "mean_states_per_eV_per_atom_in_ranges_from_the_fermi_level": {"−1.5 to 0 eV": 0.48, "−0.3 to 0 eV": 0.42, "0 to 0.3 eV": 0.43, "0 to 1.5 eV": 0.34}, "shares_at_the_fermi_level_percent": {"Sb 5p": 31, "Pt 5d": 30, "Ca 3d": 16, "Sb 5s": 4, "the rest": 20}, "states_at_the_fermi_level_per_eV_per_atom_of_its_element": {"Ca 3d": 0.32, "Pt 5d": 0.31, "Sb 5s": 0.048, "Sb 5p": 0.43}}, "ground_state": {"method": "r²SCAN", "program": "our DFT code", "energy_above_hull_meV_per_atom": 76, "magnetic_order": "none"}, "notes_on_the_results": {"notes": ["Within 1.5 eV of the Fermi level the density of states, per eV and atom and averaged over about 0.1 eV, is highest (0.66) at −0.80 eV. Within 1.5 eV of the Fermi level it is lowest (0.26) at the upper end of that range."]}, "run_times": {"this_property": ["Our DFT code, r²SCAN single point with density of states, 2 runs (10 atoms, 256 k-points, 1,350-point k-mesh for the density of states): 28 to 37 s each on 16 vCPUs.", "Of these, the runs added for the analysis of the shells (methods run: r²SCAN) used 7.5 vCPU-minutes.", "Of these, the runs added for the analysis of the Fermi level (methods run: r²SCAN) used 9.9 vCPU-minutes.", "A calculation may also rest on runs that weren't added for it."]}}